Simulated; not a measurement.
{"formula": "NaCu(IO3)3", "space_group": "P-1", "property": "infrared spectrum", "method": {"name": "r²SCAN, from the harmonic vibrations at Γ and the Born charges, with those charges from Berry phases, and with the electronic permittivity in HSE06", "program": "dft", "known_error": "In our tests of r²SCAN on 200 measured infrared and Raman lines of 41 crystals, half of the frequencies were within 1.6% and nine in ten within 7%, soft ones worst, but no intensity was compared with a measurement; none of those tests was on a magnet."}, "notes": ["In our tests HSE06's electronic permittivity was 5% below the measured one in MnO, and 7 to 25% below PBEsol+U's in four oxides.", "By symmetry, the optical modes are 39Ag, seen in Raman spectra alone; and 42Au, seen in infrared spectra alone.", "Only a few kinds of bond are examined in naming a mode's motion, so it may also stretch others.", "The lines are at their harmonic, transverse frequencies. Stability away from Γ wasn't calculated. Intensities are areas, averaged over directions and for a mole of the formula as it's written. A relative one has the largest as 100, and is null where symmetry forbids the line. Only the main shares of the kinetic energy are given.", "The values leave out spin–orbit coupling.", "The remaining notes are on the crystal's structure and ground state.", "r²SCAN can choose the wrong magnetic order, or give one to a crystal that really has none."], "caution": "Some of these results are doubtful; see the notes after them.", "structure": {"cell": {"a": 7.288, "b": 7.725, "c": 8.234, "alpha": 70.19, "beta": 73.09, "gamma": 81.11}, "sites": [["Na", "2i", 0.306, 0.2078, 0.137], ["Cu", "1a", 0, 0, 0], ["Cu", "1b", 0, 0, 0.5], ["I", "2i", 0.2341, 0.6372, 0.7945], ["I", "2i", 0.267, 0.7305, 0.2386], ["I", "2i", 0.2995, 0.2173, 0.5934], ["O", "2i", 0.0554, 0.8303, 0.7941], ["O", "2i", 0.0983, 0.2116, 0.7914], ["O", "2i", 0.1542, 0.1998, 0.4511], ["O", "2i", 0.2232, 0.5416, 0.0307], ["O", "2i", 0.241, 0.8637, 0.3942], ["O", "2i", 0.2523, 0.935, 0.0449], ["O", "2i", 0.3033, 0.4624, 0.5116], ["O", "2i", 0.4507, 0.7644, 0.7123], ["O", "2i", 0.4733, 0.2934, 0.8215]], "relaxed_in": "r²SCAN", "starting_structure": "a calculated one from the Materials Project"}, "values": {"infrared_active_lines": 42, "strongest_line_cm-1": 718, "its_intensity_km_per_mol": 1225, "total_intensity_km_per_mol": 7454, "highest_polar_longitudinal_frequency_cm-1": 848, "lines": [{"frequency_cm-1": 44, "symmetry": "Ag", "relative_intensity": null, "raman_active": true, "kinetic_energy": "I 69%, O 29%"}, {"frequency_cm-1": 60, "symmetry": "Ag", "relative_intensity": null, "raman_active": true, "kinetic_energy": "I 66%, O 33%"}, {"frequency_cm-1": 62, "symmetry": "Au", "relative_intensity": 2, "raman_active": false, "kinetic_energy": "O 50%, I 42%"}, {"frequency_cm-1": 67, "symmetry": "Au", "relative_intensity": 0, "raman_active": false, "kinetic_energy": "I 57%, O 25%"}, {"frequency_cm-1": 69, "symmetry": "Ag", "relative_intensity": null, "raman_active": true, "kinetic_energy": "I 75%, O 24%"}, {"frequency_cm-1": 78, "symmetry": "Ag", "relative_intensity": null, "raman_active": true, "kinetic_energy": "I 67%, O 27%"}, {"frequency_cm-1": 81, "symmetry": "Au", "relative_intensity": 2, "raman_active": false, "kinetic_energy": "I 41%, Cu 29%, O 25%"}, {"frequency_cm-1": 84, "symmetry": "Ag", "relative_intensity": null, "raman_active": true, "kinetic_energy": "I 68%, O 29%"}, {"frequency_cm-1": 87, "symmetry": "Au", "relative_intensity": 4, "raman_active": false, "kinetic_energy": "I 44%, O 32%, Cu 22%"}, {"frequency_cm-1": 96, "symmetry": "Au", "relative_intensity": 0, "raman_active": false, "kinetic_energy": "I 37%, O 32%, Cu 29%"}, {"frequency_cm-1": 97, "symmetry": "Ag", "relative_intensity": null, "raman_active": true, "kinetic_energy": "I 64%, O 25%"}, {"frequency_cm-1": 104, "symmetry": "Ag", "relative_intensity": null, "raman_active": true, "kinetic_energy": "O 61%, I 26%"}, {"frequency_cm-1": 104, "symmetry": "Ag", "relative_intensity": null, "raman_active": true, "kinetic_energy": "I 61%, O 30%"}, {"frequency_cm-1": 106, "symmetry": "Au", "relative_intensity": 2, "raman_active": false, "kinetic_energy": "I 42%, Cu 33%"}, {"frequency_cm-1": 109, "symmetry": "Au", "relative_intensity": 0, "raman_active": false, "kinetic_energy": "I 46%, O 31%, Cu 21%"}, {"frequency_cm-1": 119, "symmetry": "Ag", "relative_intensity": null, "raman_active": true, "kinetic_energy": "I 40%, Na 35%, O 25%"}, {"frequency_cm-1": 122, "symmetry": "Au", "relative_intensity": 8, "raman_active": false, "kinetic_energy": "O 50%, Cu 19%, Na 15%"}, {"frequency_cm-1": 128, "symmetry": "Au", "relative_intensity": 0, "raman_active": false, "kinetic_energy": "I 42%, O 40%"}, {"frequency_cm-1": 129, "symmetry": "Ag", "relative_intensity": null, "raman_active": true, "kinetic_energy": "O 40%, Na 32%, I 28%"}, {"frequency_cm-1": 132, "symmetry": "Au", "relative_intensity": 2, "raman_active": false, "kinetic_energy": "O 39%, Na 29%, I 25%"}, {"frequency_cm-1": 138, "symmetry": "Au", "relative_intensity": 5, "raman_active": false, "kinetic_energy": "Na 46%, O 22%, I 18%"}, {"frequency_cm-1": 142, "symmetry": "Au", "relative_intensity": 2, "raman_active": false, "kinetic_energy": "Na 63%, O 16%"}, {"frequency_cm-1": 144, "symmetry": "Ag", "relative_intensity": null, "raman_active": true, "kinetic_energy": "O 37%, I 34%, Na 29%"}, {"frequency_cm-1": 152, "symmetry": "Ag", "relative_intensity": null, "raman_active": true, "kinetic_energy": "Na 46%, I 29%, O 26%"}, {"frequency_cm-1": 159, "symmetry": "Au", "relative_intensity": 5, "raman_active": false, "kinetic_energy": "O 39%, Cu 32%, I 18%"}, {"frequency_cm-1": 162, "symmetry": "Au", "relative_intensity": 6, "raman_active": false, "kinetic_energy": "O 64%, Cu 24%"}, {"frequency_cm-1": 162, "symmetry": "Ag", "relative_intensity": null, "raman_active": true, "kinetic_energy": "O 52%, I 37%"}, {"frequency_cm-1": 170, "symmetry": "Ag", "relative_intensity": null, "raman_active": true, "kinetic_energy": "O 49%, Na 33%, I 18%"}, {"frequency_cm-1": 174, "symmetry": "Ag", "relative_intensity": null, "raman_active": true, "kinetic_energy": "O 82%"}, {"frequency_cm-1": 177, "symmetry": "Au", "relative_intensity": 5, "raman_active": false, "kinetic_energy": "O 47%, Na 26%"}, {"frequency_cm-1": 183, "symmetry": "Ag", "relative_intensity": null, "raman_active": true, "kinetic_energy": "O 44%, Na 40%, I 16%"}, {"frequency_cm-1": 192, "symmetry": "Au", "relative_intensity": 2, "raman_active": false, "kinetic_energy": "Na 46%, O 27%"}, {"frequency_cm-1": 195, "symmetry": "Ag", "relative_intensity": null, "raman_active": true, "kinetic_energy": "O 76%"}, {"frequency_cm-1": 198, "symmetry": "Au", "relative_intensity": 0, "raman_active": false, "kinetic_energy": "O 62%, I 23%"}, {"frequency_cm-1": 201, "symmetry": "Au", "relative_intensity": 9, "raman_active": false, "kinetic_energy": "O 59%, Cu 32%"}, {"frequency_cm-1": 212, "symmetry": "Ag", "relative_intensity": null, "raman_active": true, "kinetic_energy": "O 92%"}, {"frequency_cm-1": 219, "symmetry": "Au", "relative_intensity": 4, "raman_active": false, "kinetic_energy": "O 59%, I 20%, Cu 19%"}, {"frequency_cm-1": 237, "symmetry": "Au", "relative_intensity": 5, "raman_active": false, "kinetic_energy": "O 61%, Cu 26%"}, {"frequency_cm-1": 240, "symmetry": "Ag", "relative_intensity": null, "raman_active": true, "kinetic_energy": "O 91%"}, {"frequency_cm-1": 243, "symmetry": "Au", "relative_intensity": 2, "raman_active": false, "kinetic_energy": "O 73%, Cu 19%"}, {"frequency_cm-1": 255, "symmetry": "Ag", "relative_intensity": null, "raman_active": true, "kinetic_energy": "O 93%"}, {"frequency_cm-1": 258, "symmetry": "Au", "relative_intensity": 3, "raman_active": false, "kinetic_energy": "Cu 50%, O 39%"}, {"frequency_cm-1": 272, "symmetry": "Au", "relative_intensity": 27, "raman_active": false, "kinetic_energy": "O 71%, Cu 21%"}, {"frequency_cm-1": 272, "symmetry": "Ag", "relative_intensity": null, "raman_active": true, "kinetic_energy": "O 97%"}, {"frequency_cm-1": 302, "symmetry": "Au", "relative_intensity": 6, "raman_active": false, "kinetic_energy": "O 82%, Cu 16%"}, {"frequency_cm-1": 306, "symmetry": "Au", "relative_intensity": 2, "raman_active": false, "kinetic_energy": "O 90%"}, {"frequency_cm-1": 311, "symmetry": "Ag", "relative_intensity": null, "raman_active": true, "kinetic_energy": "O 93%"}, {"frequency_cm-1": 323, "symmetry": "Ag", "relative_intensity": null, "raman_active": true, "kinetic_energy": "O 95%"}, {"frequency_cm-1": 326, "symmetry": "Au", "relative_intensity": 5, "raman_active": false, "kinetic_energy": "O 92%"}, {"frequency_cm-1": 328, "symmetry": "Ag", "relative_intensity": null, "raman_active": true, "kinetic_energy": "O 94%"}, {"frequency_cm-1": 332, "symmetry": "Ag", "relative_intensity": null, "raman_active": true, "kinetic_energy": "O 88%"}, {"frequency_cm-1": 336, "symmetry": "Au", "relative_intensity": 20, "raman_active": false, "kinetic_energy": "O 92%"}, {"frequency_cm-1": 339, "symmetry": "Au", "relative_intensity": 18, "raman_active": false, "kinetic_energy": "O 87%"}, {"frequency_cm-1": 372, "symmetry": "Ag", "relative_intensity": null, "raman_active": true, "kinetic_energy": "O 89%"}, {"frequency_cm-1": 378, "symmetry": "Au", "relative_intensity": 15, "raman_active": false, "kinetic_energy": "O 86%"}, {"frequency_cm-1": 387, "symmetry": "Ag", "relative_intensity": null, "raman_active": true, "kinetic_energy": "O 92%"}, {"frequency_cm-1": 405, "symmetry": "Au", "relative_intensity": 13, "raman_active": false, "kinetic_energy": "O 85%"}, {"frequency_cm-1": 407, "symmetry": "Ag", "relative_intensity": null, "raman_active": true, "kinetic_energy": "O 90%"}, {"frequency_cm-1": 432, "symmetry": "Ag", "relative_intensity": null, "raman_active": true, "kinetic_energy": "O 92%"}, {"frequency_cm-1": 440, "symmetry": "Au", "relative_intensity": 7, "raman_active": false, "kinetic_energy": "O 78%"}, {"frequency_cm-1": 468, "symmetry": "Ag", "relative_intensity": null, "raman_active": true, "kinetic_energy": "O 93%"}, {"frequency_cm-1": 482, "symmetry": "Au", "relative_intensity": 11, "raman_active": false, "kinetic_energy": "O 73%, Cu 20%"}, {"frequency_cm-1": 494, "symmetry": "Au", "relative_intensity": 11, "raman_active": false, "kinetic_energy": "O 78%, Cu 17%"}, {"frequency_cm-1": 661, "symmetry": "Ag", "relative_intensity": null, "raman_active": true, "kinetic_energy": "O 90%", "motion": "stretches I–O"}, {"frequency_cm-1": 677, "symmetry": "Au", "relative_intensity": 89, "raman_active": false, "kinetic_energy": "O 90%", "motion": "stretches I–O"}, {"frequency_cm-1": 685, "symmetry": "Ag", "relative_intensity": null, "raman_active": true, "kinetic_energy": "O 91%", "motion": "stretches I–O"}, {"frequency_cm-1": 698, "symmetry": "Au", "relative_intensity": 82, "raman_active": false, "kinetic_energy": "O 92%", "motion": "stretches I–O"}, {"frequency_cm-1": 718, "symmetry": "Au", "relative_intensity": 100, "raman_active": false, "kinetic_energy": "O 90%", "motion": "stretches I–O"}, {"frequency_cm-1": 719, "symmetry": "Ag", "relative_intensity": null, "raman_active": true, "kinetic_energy": "O 89%", "motion": "stretches I–O"}, {"frequency_cm-1": 720, "symmetry": "Au", "relative_intensity": 48, "raman_active": false, "kinetic_energy": "O 91%", "motion": "stretches I–O"}, {"frequency_cm-1": 743, "symmetry": "Au", "relative_intensity": 27, "raman_active": false, "kinetic_energy": "O 88%", "motion": "stretches I–O"}, {"frequency_cm-1": 745, "symmetry": "Ag", "relative_intensity": null, "raman_active": true, "kinetic_energy": "O 89%", "motion": "stretches I–O"}, {"frequency_cm-1": 750, "symmetry": "Au", "relative_intensity": 20, "raman_active": false, "kinetic_energy": "O 88%", "motion": "stretches I–O"}, {"frequency_cm-1": 758, "symmetry": "Ag", "relative_intensity": null, "raman_active": true, "kinetic_energy": "O 91%", "motion": "stretches I–O"}, {"frequency_cm-1": 762, "symmetry": "Ag", "relative_intensity": null, "raman_active": true, "kinetic_energy": "O 90%", "motion": "stretches I–O"}, {"frequency_cm-1": 776, "symmetry": "Ag", "relative_intensity": null, "raman_active": true, "kinetic_energy": "O 91%", "motion": "stretches I–O"}, {"frequency_cm-1": 778, "symmetry": "Au", "relative_intensity": 10, "raman_active": false, "kinetic_energy": "O 91%", "motion": "stretches I–O"}, {"frequency_cm-1": 786, "symmetry": "Ag", "relative_intensity": null, "raman_active": true, "kinetic_energy": "O 89%", "motion": "stretches I–O"}, {"frequency_cm-1": 789, "symmetry": "Au", "relative_intensity": 9, "raman_active": false, "kinetic_energy": "O 91%", "motion": "stretches I–O"}, {"frequency_cm-1": 824, "symmetry": "Au", "relative_intensity": 20, "raman_active": false, "kinetic_energy": "O 90%", "motion": "stretches I–O"}, {"frequency_cm-1": 826, "symmetry": "Ag", "relative_intensity": null, "raman_active": true, "kinetic_energy": "O 90%", "motion": "stretches I–O"}]}, "ground_state": {"method": "r²SCAN", "program": "dft", "energy_above_hull_meV_per_atom": 0, "magnetic_order": "ferrimagnetic"}, "notes_on_the_results": {"notes": ["The second strongest line, at 677 cm⁻¹, is 89% as strong as the strongest, so a small error could make them change places.", "The Born charges, as means over directions and each element's atoms, are 1.22 for Na, 2.21 for Cu, 3.83 for I and −1.66 for O. A line's dipole needn't follow from the mean Born charges, since their principal values run from 1.52 to 2.90 for Cu, from 2.36 to 5.33 for I and from −3.08 to −0.75 for O.", "The remaining notes are on the crystal's structure and ground state.", "Its opposed Cu moments are equal, as in an antiferromagnet, and it counts as ferrimagnetic only because no symmetry relates their sites.", "Without a U, the gap in r²SCAN of a compound with moments on an open d shell can be several times too narrow."]}, "run_times": {"this_property": ["r²SCAN finite-difference Γ-point phonons with their ground state (28 atoms, 60 k-points, spin-polarised): 28 min on 16 vCPUs (AMD EPYC).", "r²SCAN single point with Berry-phase polarisation, 85 runs (28 atoms, 5×5×5 k-mesh, spin-polarised): 30 s to 3.0 min each on 16 vCPUs, summing to 1.8 h.", "HSE06 single point (28 atoms, 3×3×3 k-mesh, spin-polarised): 1.7 min on 16 vCPUs (AMD EPYC).", "HSE06 DFPT permittivity and Born charges with their ground state (28 atoms, 3×3×3 k-mesh, further k-points of its own for the field's response, spin-polarised): 26 min on 32 vCPUs (Intel Xeon).", "Together these used 51 vCPU-hours."]}}